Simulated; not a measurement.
{"formula": "Ca2ZnSn", "space_group": "Fm-3m", "property": "Mössbauer parameters", "of": {"nucleus": "119Sn"}, "method": {"name": "r²SCAN", "program": "dft", "known_error": "In our tests its isomer shifts missed 27 measured ones by 0.12 mm/s on average, and its splittings were typically a quarter off, and too large for tin(II)."}, "notes": ["The parameters are for atoms at rest. Velocities are for the γ ray of 23.87 keV.", "The isomer shift is against CaSnO₃ or SnO₂, from the density at the nucleus by a straight line that is fitted to the measured shifts of 27 sites. How well it ranks similar crystals hasn't been tested.", "The values leave out spin–orbit coupling."], "caution": "The crystal's structure or ground state is in some doubt; see the notes after the results.", "structure": {"cell": {"a": 7.517}, "sites": [["Ca", "8c", 0.25, 0.25, 0.25], ["Zn", "4a", 0, 0, 0], ["Sn", "4b", 0.5, 0.5, 0.5]], "relaxed_in": "r²SCAN", "starting_structure": "a calculated one from the Materials Project"}, "values": {"sites": {"Sn": {"isomer_shift_mm_per_s": 1.97, "quadrupole_splitting_mm_per_s": 0}}}, "ground_state": {"method": "r²SCAN", "program": "dft", "energy_above_hull_meV_per_atom": 65, "magnetic_order": "none"}, "notes_on_the_results": {"notes": ["By Löwdin's projections, Sn's valence shell holds 1.48 s and 3.62 p electrons. These counts move charge from anions to cations, so they compare only between sites with like neighbours, and to about 0.03 electron. In a few test crystals an s electron was worth about +3.6 mm/s of shift, and a p electron −0.4.", "The remaining notes are on the crystal's structure and ground state.", "The ground state's bands, in r²SCAN, touch or overlap only slightly, and that functional can close a real gap."]}, "run_times": {"this_property": ["r²SCAN single point with electric field gradients, 2 runs (4 atoms): 9 s (16×16×16 k-mesh) and 17 s (21×21×21 k-mesh) on 4 vCPUs (AMD EPYC).", "r²SCAN single point (4 atoms, 2,000 k-points): 8 s on 4 vCPUs (AMD EPYC).", "Together these used 2.3 vCPU-minutes."]}}